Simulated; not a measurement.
{"formula": "Ba2SrTeO6", "space_group": "C2/m", "property": "spin–orbit splittings at the band edges", "method": {"name": "r²SCAN with spin–orbit coupling", "program": "dft", "known_error": "In our tests on 11 semiconductors with no atom heavier than tellurium, r²SCAN's split-off energies were typically 5% under the measured ones (in Carrier and Wei, arXiv:cond-mat/0403409), while its gaps are usually too narrow, and its spin splittings have had only one test against measurement (Sakano et al., arXiv:1205.3005)."}, "notes": ["The bands, and so the gap, were made self-consistent with spin–orbit coupling, with no atom moved.", "The crystal has an inversion, which with time reversal keeps every level twofold, so no band's spins are split.", "Coordinates of k are in the reciprocal axes of the conventional cell.", "The remaining notes are on the crystal's structure and ground state.", "The gap in r²SCAN is typically 20 to 30% too narrow, by our tests."], "values": {"r²SCAN_gap_without_the_coupling_eV": 4.25, "r²SCAN_gap_with_the_coupling_eV": 4.26, "valence_top_at": "zone-boundary point k = (0.5, 0.5, −0.5)", "conduction_bottom_at": "Γ", "valence_spin_splitting_meV": 0, "valence_spin_splitting_coefficient_α_eV_Å": 0, "conduction_spin_splitting_meV": 0, "conduction_spin_splitting_coefficient_α_eV_Å": 0}, "structure": {"cell": {"a": 10.499, "b": 6.054, "c": 6.127, "beta": 125.22}, "sites": [["Ba", "4i", 0.2482, 0, 0.7448], ["Sr", "2a", 0, 0, 0], ["Te", "2d", 0, 0.5, 0.5], ["O", "4i", 0.2786, 0, 0.2214], ["O", "8j", 0.0307, 0.2746, 0.3108]], "relaxed_in": "r²SCAN", "starting_structure": "a calculated one from the Open Quantum Materials Database"}, "ground_state": {"method": "r²SCAN", "program": "dft", "energy_above_hull_meV_per_atom": 0, "magnetic_order": "none"}, "notes_on_the_results": {"notes": ["Without the coupling, neither edge is a threefold level that lies clear of the other bands, so no split-off energy is given."]}, "run_times": {"this_property": ["r²SCAN+SOC single point with band energies (10 atoms, 4×4×4 k-mesh, with a search for the band edges over many further k-points): 10 s on 16 vCPUs (AMD EPYC)."]}}